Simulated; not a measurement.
{"material": "Sn(100) on Nb-ended Nb₂AlC(0001) (211 MAX structure)", "family": "metal films on conducting carbides and nitrides", "design": {"metal": "Sn(100)", "substrate": "Nb2AlC(0001):Nb"}, "interface": "Sn(100) on Nb-ended Nb₂AlC(0001) (211 MAX structure)", "metal_structure": "β-tin", "model": "A clean film on a clean face, at 0 K. It is strained to a common cell with at least six of its atoms to a layer, and never to a smaller one or a multiple of that, even where the two lattices match, so it usually meets the face at many different sites. The work of adhesion is the work to part them, or twice the metal's surface energy if that is less. The contact angle follows from it by the Young–Dupré equation.", "method": "r²SCAN+rVV10 with PAW at 450 eV, in the DFT code. The learned potential PET-MAD searched for the face's reconstruction and the film's placing, and DFT relaxed the lowest that it found, with the ceramic's lower half held and the film's outer layers rigid. There is no dipole correction. Each material's crystal and surface energy, and an insulator's band edges, were calculated once beforehand, and aren't among this design's timed runs.", "check_against_measurements": {"summary": "The work of adhesion was compared with published wetting, mostly read at second hand (Samsonov 1980, Xiao 1996, Nicholas 1998, Frage 2002, and others). Nearly all is of liquid drops, whose works were divided by 0.78, the median ratio of the liquids' measured tensions to the calculated surface energies. Only six pairs on these crystals were scored, too few for a verdict. Changes between Ag, Cu, Co and Ni on TiN were 0.89 J/m² off, against 1.68 for predicting none. The one change of substrate was 2.7 J/m² off, against a single doubtful angle for Co on ZrN, so the least change is supported only for a change of metal. On TiN and TiC, Ag, Cu, Co and Sn came out 0.5 to 1.2 J/m² too high. Pairs that reacted in the laboratory or were disputed were left out, though some are allowed here, such as Co on TiC. The angle was not scored, and the height is unchecked. Those six are all on the rock salt structure. Two that were found later, Cu on Mo₂C and Ag on Ti₂SnC, were missed by 0.1 and 0.2 J/m². The second was calculated to wet fully, so its value is just twice silver's surface energy. The other structures are unchecked, as are films of Sb, Bi and compounds.", "properties": {"work of adhesion": {"bar": "missed, with an error in a change of 1.30 J/m² where at most 0.45 was allowed, on 4 independent changes where 8 were needed", "least_change_taken_as_resolved": "1.5 J/m²"}}}, "known_limit": "The work to part is the strained film's, while the metal's surface energy is the unstrained one. The contact angle, the cap on the work of adhesion and any interface energy therefore mix the two, and may be biased where the strain changes the film's area by over 5%, as it does in this cell. The size of that bias wasn't calculated.", "warnings": ["This face's ending names its highest atoms, or an ionic crystal's highest cation, which needn't make up its whole outer plane."], "caution": "Some of these results are doubtful; see the notes after them.", "work_of_adhesion_J_per_m2": 1.19, "work_to_part_J_per_m2": 3.38, "work_to_part_before_sides_relax_J_per_m2": 3.65, "work_to_part_by_PET_MAD_J_per_m2": 2.91, "given_back_as_sides_relax_J_per_m2": {"film": 0.22, "ceramic": 0.05}, "contact_angle_degrees": 0, "metal_surface_energy_J_per_m2": 0.59, "ceramic_surface_energy_mean_of_both_faces_J_per_m2": 2.66, "first_layer_above_highest_ceramic_atom_angstrom": 2.33, "first_layer_to_nearest_ceramic_atom": {"Sn–Nb": {"least_angstrom": 2.79, "mean_angstrom": 2.86, "film_atoms": 10, "film_atoms_near_the_least": 10, "near_means_within_angstrom": 0.35}, "Sn–C": {"least_angstrom": 3.64, "mean_angstrom": 3.82, "film_atoms": 10, "film_atoms_near_the_least": 10, "near_means_within_angstrom": 0.35}, "Sn–Al": {"least_angstrom": 7.24, "mean_angstrom": 7.27, "film_atoms": 10, "film_atoms_near_the_least": 10, "near_means_within_angstrom": 0.35}}, "in_the_top_angstrom_of_a_cell_of_the_bare_face": "1 Nb", "area_angstrom2": 99.8, "film_principal_strains": [0.0564, 0.0208], "angle_as_laid_between_film_shortest_in_plane_bond_and_face_shortest_repeat_degrees": 14.6, "k_mesh": [4, 2, 1], "crystals": ["Nb₂AlC is indexed in P63/mmc, with a = 3.099 Å, c = 13.924 Å, as DFT relaxed it. It started from the Materials Project's entry mp-996162, which PET-MAD relaxed first."], "structure_relaxed_by_PET_MAD": {"cell_angstrom": [[-3.099, 5.368, 0.0], [-13.945, -8.051, 0.0], [0.0, 0.0, 33.665]], "elements": ["Nb", "Nb", "Nb", "Nb", "Nb", "Nb", "Nb", "Nb", "Nb", "Nb", "Nb", "Nb", "C", "C", "C", "C", "C", "C", "C", "C", "C", "C", "C", "C", "Nb", "Nb", "Nb", "Nb", "Nb", "Nb", "Nb", "Nb", "Nb", "Nb", "Nb", "Nb", "Al", "Al", "Al", "Al", "Al", "Al", "Al", "Al", "Al", "Al", "Al", "Al", "Nb", "Nb", "Nb", "Nb", "Nb", "Nb", "Nb", "Nb", "Nb", "Nb", "Nb", "Nb", "C", "C", "C", "C", "C", "C", "C", "C", "C", "C", "C", "C", "Nb", "Nb", "Nb", "Nb", "Nb", "Nb", "Nb", "Nb", "Nb", "Nb", "Nb", "Nb", "Al", "Al", "Al", "Al", "Al", "Al", "Al", "Al", "Al", "Al", "Al", "Al", "Sn", "Sn", "Sn", "Sn", "Sn", "Sn", "Sn", "Sn", "Sn", "Sn", "Sn", "Sn", "Sn", "Sn", "Sn", "Sn", "Sn", "Sn", "Sn", "Sn", "Sn", "Sn", "Sn", "Sn", "Sn", "Sn", "Sn", "Sn", "Sn", "Sn", "Sn", "Sn", "Sn", "Sn", "Sn", "Sn", "Sn", "Sn", "Sn", "Sn"], "positions_angstrom": [[-13.949, -4.475, 17.217], [-15.506, -1.783, 17.208], [-10.874, -4.478, 17.134], [-9.335, -1.796, 17.249], [-12.447, -1.809, 17.134], [-10.889, 0.875, 17.234], [-6.185, -1.803, 17.213], [-4.65, 0.908, 17.169], [-7.743, 0.895, 17.222], [-6.155, 3.607, 17.222], [-1.543, 0.883, 17.15], [-3.051, 3.556, 17.13], [-13.982, -2.688, 15.916], [-12.412, -5.382, 15.918], [-10.861, -2.679, 15.959], [-9.31, -0.002, 16.009], [-12.413, -0.009, 15.953], [-7.753, -2.679, 16.022], [-6.19, -0.001, 15.991], [-4.638, 2.693, 15.944], [-7.73, 2.687, 15.998], [-3.098, 0.001, 15.935], [-1.528, 2.673, 15.891], [-3.095, 5.359, 15.919], [-12.401, -3.578, 14.682], [-13.946, -0.89, 14.678], [-9.286, -3.567, 14.716], [-7.75, -0.896, 14.746], [-10.839, -0.887, 14.713], [-9.301, 1.787, 14.743], [-4.654, -0.907, 14.719], [-3.104, 1.78, 14.68], [-6.207, 1.789, 14.716], [-4.655, 4.465, 14.681], [-13.939, -6.269, 14.673], [-15.493, -3.579, 14.672], [-13.945, -4.474, 12.438], [-12.396, -7.158, 12.435], [-10.837, -4.459, 12.448], [-9.288, -1.781, 12.458], [-12.385, -1.782, 12.446], [-7.74, -4.463, 12.459], [-6.21, -1.794, 12.464], [-4.665, 0.885, 12.452], [-7.759, 0.891, 12.464], [-3.114, -1.798, 12.451], [-1.556, 0.89, 12.439], [-3.108, 3.574, 12.44], [-12.396, -3.578, 10.206], [-10.846, -6.262, 10.206], [-9.297, -3.578, 10.206], [-7.747, -0.895, 10.206], [-10.846, -0.895, 10.206], [-6.198, -3.578, 10.206], [-4.648, -0.895, 10.206], [-3.099, 1.789, 10.206], [-6.198, 1.789, 10.206], [-1.55, -0.895, 10.206], [-13.945, -6.262, 10.206], [-15.495, -3.578, 10.206], [-13.944, -2.683, 8.96], [-12.395, -5.367, 8.96], [-10.845, -2.683, 8.96], [-9.296, 0.0, 8.96], [-12.395, 0.0, 8.96], [-7.746, -2.683, 8.96], [-6.197, 0.0, 8.96], [-4.647, 2.684, 8.96], [-7.746, 2.684, 8.96], [-3.098, 0.0, 8.96], [-15.494, -5.367, 8.96], [-17.043, -2.683, 8.96], [-13.943, -4.472, 7.708], [-15.492, -1.788, 7.708], [-10.844, -4.472, 7.708], [-9.294, -1.788, 7.708], [-12.393, -1.788, 7.708], [-10.844, 0.896, 7.708], [-6.195, -1.788, 7.708], [-4.646, 0.896, 7.708], [-7.745, 0.896, 7.708], [-6.195, 3.58, 7.708], [-1.547, 0.896, 7.708], [-3.096, 3.58, 7.708], [-12.396, -3.578, 5.5], [-10.846, -6.262, 5.5], [-9.297, -3.578, 5.5], [-7.747, -0.894, 5.5], [-10.846, -0.894, 5.5], [-6.198, -3.578, 5.5], [-4.648, -0.894, 5.5], [-3.099, 1.789, 5.5], [-6.198, 1.789, 5.5], [-1.549, -0.894, 5.5], [-13.945, -6.262, 5.5], [-15.495, -3.578, 5.5], [-18.733, -0.196, 19.595], [-21.126, -3.124, 19.638], [-24.676, -3.589, 19.642], [-26.588, -6.306, 19.601], [-29.346, -7.935, 19.59], [-17.88, -3.291, 19.545], [-19.976, -6.116, 19.565], [-23.227, -6.308, 19.619], [-25.138, -9.045, 19.59], [-27.956, -10.67, 19.616], [-15.395, -3.132, 22.371], [-18.171, -4.65, 22.322], [-20.882, -6.349, 22.385], [-23.63, -7.911, 22.278], [-26.467, -9.633, 22.307], [-17.242, -0.58, 22.318], [-19.98, -2.141, 22.393], [-22.752, -3.831, 22.298], [-25.522, -5.451, 22.381], [-28.322, -7.118, 22.337], [-18.14, -1.096, 25.232], [-20.929, -2.706, 25.232], [-23.718, -4.316, 25.232], [-26.508, -5.927, 25.232], [-29.297, -7.537, 25.232], [-17.288, -4.182, 25.232], [-20.077, -5.792, 25.232], [-22.866, -7.403, 25.232], [-25.655, -9.013, 25.232], [-28.444, -10.623, 25.232], [-15.196, -2.975, 28.165], [-17.985, -4.585, 28.165], [-20.774, -6.195, 28.165], [-23.564, -7.805, 28.165], [-26.353, -9.416, 28.165], [-17.443, -0.693, 28.165], [-20.232, -2.304, 28.165], [-23.021, -3.914, 28.165], [-25.81, -5.524, 28.165], [-28.6, -7.134, 28.165]]}, "structure_relaxed_by_DFT": {"cell_angstrom": [[-3.099, 5.368, 0.0], [-13.945, -8.051, 0.0], [0.0, 0.0, 33.665]], "elements": ["Nb", "Nb", "Nb", "Nb", "Nb", "Nb", "Nb", "Nb", "Nb", "Nb", "Nb", "Nb", "C", "C", "C", "C", "C", "C", "C", "C", "C", "C", "C", "C", "Nb", "Nb", "Nb", "Nb", "Nb", "Nb", "Nb", "Nb", "Nb", "Nb", "Nb", "Nb", "Al", "Al", "Al", "Al", "Al", "Al", "Al", "Al", "Al", "Al", "Al", "Al", "Nb", "Nb", "Nb", "Nb", "Nb", "Nb", "Nb", "Nb", "Nb", "Nb", "Nb", "Nb", "C", "C", "C", "C", "C", "C", "C", "C", "C", "C", "C", "C", "Nb", "Nb", "Nb", "Nb", "Nb", "Nb", "Nb", "Nb", "Nb", "Nb", "Nb", "Nb", "Al", "Al", "Al", "Al", "Al", "Al", "Al", "Al", "Al", "Al", "Al", "Al", "Sn", "Sn", "Sn", "Sn", "Sn", "Sn", "Sn", "Sn", "Sn", "Sn", "Sn", "Sn", "Sn", "Sn", "Sn", "Sn", "Sn", "Sn", "Sn", "Sn", "Sn", "Sn", "Sn", "Sn", "Sn", "Sn", "Sn", "Sn", "Sn", "Sn", "Sn", "Sn", "Sn", "Sn", "Sn", "Sn", "Sn", "Sn", "Sn", "Sn"], "positions_angstrom": [[-13.932, -4.486, 17.162], [-15.488, -1.787, 17.156], [-10.847, -4.49, 17.123], [-9.312, -1.79, 17.216], [-12.437, -1.825, 17.115], [-10.867, 0.862, 17.198], [-6.171, -1.836, 17.162], [-4.648, 0.886, 17.133], [-7.721, 0.875, 17.186], [-6.161, 3.588, 17.172], [-1.549, 0.852, 17.157], [-3.047, 3.537, 17.117], [-13.968, -2.7, 15.886], [-12.394, -5.386, 15.895], [-10.847, -2.692, 15.933], [-9.294, -0.009, 15.958], [-12.401, -0.026, 15.918], [-7.743, -2.694, 15.968], [-6.182, -0.03, 15.936], [-4.628, 2.674, 15.912], [-7.717, 2.661, 15.937], [-3.092, -0.013, 15.898], [-1.521, 2.648, 15.896], [-3.087, 5.338, 15.918], [-12.392, -3.593, 14.654], [-13.945, -0.905, 14.642], [-9.283, -3.579, 14.688], [-7.749, -0.91, 14.699], [-10.837, -0.904, 14.683], [-9.295, 1.767, 14.698], [-4.647, -0.923, 14.675], [-3.093, 1.764, 14.654], [-6.198, 1.768, 14.678], [-4.642, 4.449, 14.663], [-13.939, -6.288, 14.664], [-15.49, -3.601, 14.657], [-13.938, -4.486, 12.43], [-12.39, -7.169, 12.428], [-10.83, -4.467, 12.436], [-9.287, -1.791, 12.446], [-12.38, -1.791, 12.435], [-7.741, -4.477, 12.446], [-6.202, -1.801, 12.447], [-4.65, 0.881, 12.436], [-7.751, 0.883, 12.447], [-3.099, -1.804, 12.436], [-1.543, 0.884, 12.431], [-3.096, 3.568, 12.43], [-12.396, -3.578, 10.206], [-10.846, -6.262, 10.206], [-9.297, -3.578, 10.206], [-7.747, -0.895, 10.206], [-10.846, -0.895, 10.206], [-6.198, -3.578, 10.206], [-4.648, -0.895, 10.206], [-3.099, 1.789, 10.206], [-6.198, 1.789, 10.206], [-1.55, -0.895, 10.206], [-13.945, -6.262, 10.206], [-15.495, -3.578, 10.206], [-13.944, -2.683, 8.96], [-12.395, -5.367, 8.96], [-10.845, -2.683, 8.96], [-9.296, 0.0, 8.96], [-12.395, 0.0, 8.96], [-7.746, -2.683, 8.96], [-6.197, 0.0, 8.96], [-4.647, 2.684, 8.96], [-7.746, 2.684, 8.96], [-3.098, 0.0, 8.96], [-15.494, -5.367, 8.96], [-17.043, -2.683, 8.96], [-13.943, -4.472, 7.708], [-15.492, -1.788, 7.708], [-10.844, -4.472, 7.708], [-9.294, -1.788, 7.708], [-12.393, -1.788, 7.708], [-10.844, 0.896, 7.708], [-6.195, -1.788, 7.708], [-4.646, 0.896, 7.708], [-7.745, 0.896, 7.708], [-6.195, 3.58, 7.708], [-1.547, 0.896, 7.708], [-3.096, 3.58, 7.708], [-12.396, -3.578, 5.5], [-10.846, -6.262, 5.5], [-9.297, -3.578, 5.5], [-7.747, -0.894, 5.5], [-10.846, -0.894, 5.5], [-6.198, -3.578, 5.5], [-4.648, -0.894, 5.5], [-3.099, 1.789, 5.5], [-6.198, 1.789, 5.5], [-1.549, -0.894, 5.5], [-13.945, -6.262, 5.5], [-15.495, -3.578, 5.5], [-18.576, -0.228, 19.528], [-20.825, -2.919, 19.582], [-24.5, -3.622, 19.551], [-26.551, -6.216, 19.547], [-29.318, -7.89, 19.531], [-17.773, -3.392, 19.55], [-19.955, -6.068, 19.516], [-23.167, -6.411, 19.547], [-25.203, -9.01, 19.556], [-27.992, -10.649, 19.55], [-15.387, -3.02, 22.274], [-18.275, -4.408, 22.297], [-20.971, -6.059, 22.284], [-23.599, -7.784, 22.24], [-26.526, -9.431, 22.288], [-17.4, -0.527, 22.256], [-20.166, -1.974, 22.331], [-23.04, -3.614, 22.256], [-25.652, -5.476, 22.324], [-28.546, -7.009, 22.269], [-18.177, -1.015, 25.173], [-20.966, -2.625, 25.173], [-23.755, -4.235, 25.173], [-26.544, -5.846, 25.173], [-29.333, -7.456, 25.173], [-17.324, -4.101, 25.173], [-20.114, -5.711, 25.173], [-22.902, -7.322, 25.173], [-25.692, -8.932, 25.173], [-28.481, -10.542, 25.173], [-15.233, -2.893, 28.106], [-18.022, -4.504, 28.106], [-20.811, -6.114, 28.106], [-23.6, -7.724, 28.106], [-26.389, -9.334, 28.106], [-17.479, -0.612, 28.106], [-20.268, -2.222, 28.106], [-23.058, -3.833, 28.106], [-25.847, -5.443, 28.106], [-28.636, -7.053, 28.106]]}, "work_of_adhesion_is_capped": "The calculated work to part is larger than the metal's own work of cohesion, so the work of adhesion is the latter. The work to part is the interface's, and a margin of under about 0.1 J/m² doesn't settle which would break first.", "notes_on_the_results": {"warnings": ["The first layer's atoms have moved sideways against one another by 0.6 Å in rms, so that layer has turned or rearranged under the rest of the film, and the results are for that structure. In PET-MAD this placing takes 2.91 J/m² to part, against a median of 2.91 for all 16."]}, "run_times": ["search of a film's placings with PET-MAD (136 atoms): 79 s on 16 vCPUs (AMD EPYC).", "r²SCAN+rVV10 relaxation of a slab, 5 runs (40 to 136 atoms): 28 to 399 s each on 16 vCPUs (AMD EPYC)."]}